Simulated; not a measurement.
{"conductor": "Au (fcc)", "boundary": "Σ11 (332)[1-10] symmetric tilt boundary", "disorientation_deg": 50.5, "series": ["The resistance of grain boundaries in Au (fcc): symmetric tilt about [1-10]", "The resistance of grain boundaries in Au (fcc): the misorientation of the (113) twin, on other planes through [1-10]", "The resistance of the Σ11 (332)[1-10] symmetric tilt boundary in cubic conductors"], "method": "Landauer transmission at zero bias between two semi-infinite perfect crystals, from plane-wave PAW DFT in our DFT code, in r²SCAN, PBEsol, LAK (the meta-GGA of Lebeda, Aschebrock and Kümmel) and PBEsol+SOC (with spin–orbit coupling), all on one structure. The junction's potential comes from a slab of 112 atoms, with about 15 Å or more of each crystal, k-points that span 38 Å or more, a Gaussian smearing of 0.1 eV and no search for lower electronic states. Each crystal's potential comes from a bulk run of its own. The plane waves fade out smoothly around 420 eV in r²SCAN, 330 eV in PBEsol, 570 eV in LAK and 330 eV in PBEsol+SOC. The conductance per area, G, is averaged over the electrons' energies at 300 K, with the atoms at rest, and is summed over 720 inequivalent k-points in r²SCAN, which the program refined. With G₁ and G₂ the perfect crystals' ballistic conductances, the specific resistance is 1/G − (1/G₁ + 1/G₂)/2, a formula that takes the arriving electrons' directions to be randomised. 1 fΩ m² is 10⁻¹⁵ Ω m². In r²SCAN, PBEsol, LAK and PBEsol+SOC we left out the program's second self-consistent run, at 300 K and on refined k-points.", "structure_found_by": "The clean boundary is flat, ordered and at 0 K. 1,320 trials on interatomic potentials, ranked by the learned potential PET-MAD, proposed its forms. r²SCAN relaxed the best in a periodic bicrystal, whose boundaries are about 13 Å apart, and this is the lowest that ended soundly, or the simplest that ties with it. It was then set between two perfect crystals at r²SCAN's lattice, which were held at the offset of that bicrystal's grains, and r²SCAN relaxed the 20 Å between them again, in a slab with about 7 Å or more of each.", "tests": "On 15 ordered grain boundaries in 11 conductors, 25 Å of each crystal in the slab changed the resistance by at most 0.5%. Relaxing a region about 10 Å thicker around each of those boundaries changed its resistance by at most 2%. As a second code, SIESTA with TBtrans repeated 200 of our smaller ordered boundaries in PBEsol, on the same structures and by the same formula. Of those, 95 had a guest, and 183 were drawn at random. It gave no result on 2 more. Our DFT code's whole resistance differed from SIESTA's by a median 1.3%, and by at most 20%.", "lab_check": "This method missed its lab check. As a share of what measured polycrystals show for each boundary crossed, which is itself uncertain by up to twofold, the median resistance of clean coincidence boundaries was about 90% in Al, 20% in Cu and 20% in Ni. Against less certain measurements it was about 50% in Au and 80% in Mo. Aluminium's coherent twin resisted 9 times as much as in its one measurement, in each of two programs. Earlier studies by this method missed too, as real boundaries in bulk metals resisted more than the calculated ones.", "results": {"r²SCAN": {"specific_resistance_fOhm_m2": 0.242, "conductance_per_fOhm_m2": 0.7105, "perfect_crystal's_ballistic_conductance_per_fOhm_m2": 0.858, "percent_of_channels_reflected": 17.2, "program's_estimate_of_the_k_sum's_error_in_the_conductance_percent": 0.3}, "PBEsol": {"specific_resistance_fOhm_m2": 0.26, "conductance_per_fOhm_m2": 0.699, "perfect_crystal's_ballistic_conductance_per_fOhm_m2": 0.854, "percent_of_channels_reflected": 18.2, "program's_estimate_of_the_k_sum's_error_in_the_conductance_percent": 0.3}, "LAK": {"specific_resistance_fOhm_m2": 0.227, "conductance_per_fOhm_m2": 0.7202, "perfect_crystal's_ballistic_conductance_per_fOhm_m2": 0.861, "percent_of_channels_reflected": 16.4, "program's_estimate_of_the_k_sum's_error_in_the_conductance_percent": 0.2}, "PBEsol+SOC": {"specific_resistance_fOhm_m2": 0.287, "conductance_per_fOhm_m2": 0.6848, "perfect_crystal's_ballistic_conductance_per_fOhm_m2": 0.852, "percent_of_channels_reflected": 19.6, "program's_estimate_of_the_k_sum's_error_in_the_conductance_percent": 0.4}}, "range_across_methods_as_percent_of_their_mean": 23.4, "resistivity_that_one_such_boundary_across_a_line_every_10_nm_would_add_uOhm_cm": {"r²SCAN": 2.42, "PBEsol": 2.6, "LAK": 2.27, "PBEsol+SOC": 2.87}, "copper_calculated_likewise": {"boundary": "Σ11 (332)[1-10] symmetric tilt boundary", "specific_resistance_fOhm_m2": {"r²SCAN": 0.185, "PBEsol": 0.184, "LAK": 0.188}, "this_boundary's_over_that": {"r²SCAN": 1.3, "PBEsol": 1.4, "LAK": 1.2}}, "the_boundary": {"about": "In r²SCAN, for the clean boundary in the periodic bicrystal. A bond joins atoms within 3.52 Å. An atom is disturbed if its neighbours lie, as a root mean square, over a tenth of the shortest bond from their places in either grain.", "lattice_constants_A": [4.124, 4.124, 4.124], "energy_J_m2": 0.331, "excess_volume_A3_per_A2": 0.3, "repeat's_area_A2": 39.9, "the_boundary's_plane_is": "a glide plane", "disturbed_atoms_per_nm2": 30.1, "net_bonds_missing_per_nm2": 15.0, "shortest_distances_A": {"bicrystal": {"Au–Au": 2.74}, "bulk": {"Au–Au": 2.92}}}, "its_electrons": {"method": "r²SCAN", "percent_reflected_at_0.15_eV_below_the_Fermi_level_at_it_and_0.15_eV_above": [17, 17, 18], "least_and_most_Bader_charge_e": {"between_the_crystals": {"Au": [-0.02, 0.01]}, "in_the_lower_crystal": {"Au": 0.0}}}, "structure": {"repeat_in_the_plane_A": [[2.9164, 0.0, 0.0], [0.0, 13.6794, 0.0]], "lower_crystal": {"fills_the_heights_below_A": 3.228, "vectors_A": [[-2.9164, 0.0, 0.0], [0.0, -13.6794, 0.0], [1.4582, 2.4872, 0.4397]], "atoms_A": [["Au", 0.0, 10.26, 6.525]]}, "atoms_between_A": [["Au", 1.458, 6.533, 3.447], ["Au", 0.0, 9.01, 3.888], ["Au", 1.458, 11.493, 4.324], ["Au", 0.0, 0.303, 4.754], ["Au", 1.458, 2.802, 5.188], ["Au", 0.0, 5.3, 5.641], ["Au", 1.458, 7.776, 6.105], ["Au", 0.0, 10.243, 6.53], ["Au", 1.458, 12.743, 6.954], ["Au", 0.0, 1.556, 7.369], ["Au", 1.458, 4.062, 7.811], ["Au", 0.0, 6.555, 8.308], ["Au", 1.458, 8.982, 8.773], ["Au", 0.0, 11.493, 9.124], ["Au", 1.458, 0.34, 9.585], ["Au", 0.0, 2.776, 9.97], ["Au", 1.458, 5.376, 10.466], ["Au", 0.0, 7.74, 11.163], ["Au", 1.458, 10.246, 11.317], ["Au", 0.0, 12.796, 11.744], ["Au", 0.0, 4.006, 12.425], ["Au", 1.458, 1.453, 12.434], ["Au", 1.458, 8.293, 13.666], ["Au", 0.0, 10.845, 13.675], ["Au", 0.0, 5.957, 14.356], ["Au", 1.458, 3.406, 14.783], ["Au", 0.0, 0.9, 14.937], ["Au", 1.458, 12.215, 15.635], ["Au", 0.0, 9.616, 16.13], ["Au", 1.458, 7.179, 16.515], ["Au", 0.0, 4.654, 16.976], ["Au", 1.458, 2.142, 17.327], ["Au", 0.0, 13.395, 17.792], ["Au", 1.458, 10.902, 18.289], ["Au", 0.0, 8.395, 18.731], ["Au", 1.458, 5.903, 19.146], ["Au", 0.0, 3.403, 19.57], ["Au", 1.458, 0.936, 19.995], ["Au", 0.0, 12.14, 20.46], ["Au", 1.458, 9.642, 20.912], ["Au", 0.0, 7.142, 21.346], ["Au", 1.458, 4.653, 21.776], ["Au", 0.0, 2.171, 22.212], ["Au", 1.458, 13.372, 22.653]], "upper_crystal": {"fills_the_heights_above_A": 22.873, "vectors_A": [[2.9164, 0.0, 0.0], [0.0, 13.6794, 0.0], [-1.4582, -2.4872, 0.4397]], "atoms_A": [["Au", 0.0, 3.42, 19.575]]}}, "run_times": ["r²SCAN relaxation between two leads, in our DFT code (76 atoms): 144 s on 32 vCPUs (AMD EPYC 9755).", "r²SCAN transmission in our DFT code (112 atoms): 817 s on 32 vCPUs (AMD EPYC).", "PBEsol transmission in our DFT code (112 atoms): 2,113 s on 32 vCPUs (Intel Xeon).", "LAK transmission in our DFT code (112 atoms): 2,080 s on 32 vCPUs (AMD EPYC 9755).", "PBEsol+SOC transmission in our DFT code (112 atoms): 251 s on one H100."]}